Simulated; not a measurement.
{"step": "Rh(acac)(cod)* → Rh(acac)* + cod*", "covered_by": "Si*, 8 in the cell, or 4.5 a nm²", "abbreviations": {"acac": "acetylacetonate, C5H7O2", "cod": "1,5-cyclooctadiene, C8H12"}, "face": "Rh(211)", "about": "Part of a network of reactions for the thermal atomic layer deposition of Rh on itself. The slab was cut from the crystal at rev-vdW-DF2's lattice (a = 3.811 Å), and is 8.4 Å thick, with its lowest 50% of atoms held. It has (111) terraces three atoms wide, between (100) steps. In rev-vdW-DF2's tests of this slab with Cl, CO and an adatom, a finer k-mesh than the energies' moved an energy of adsorption by up to 0.02 eV (1.3%), a wider cell (where the site was the same) by 0.006 eV (0.4%), and more held layers by 0.03 eV (1.7%), where the percentages are of those energies' mean size. The clean slab has no moment in rev-vdW-DF2, but r²SCAN+rVV10 has a magnetic state that is 2 meV an atom lower, which isn't used.", "method": "Plane-wave PAW DFT in our DFT code. rev-vdW-DF2 made the structures and vibrations, from starts that learned potentials proposed, and r²SCAN+rVV10, optB88-vdW and RPBE are single points on those structures. optB88-vdW is close kin to rev-vdW-DF2, so their agreement shows little. RPBE has no dispersion, so it binds large fragments too weakly, to the slab and to each other. A star marks what is adsorbed. Energies are electronic, with no zero-point energy unless they say so. PET-MAD ran with D3 dispersion. The slab is Rh120, with its lowest 60 atoms held, in a cell of 1.78 nm² by 27.5 Å, with a dipole correction. Its k-mesh is 2×2 shifted for structures and 2×2 shifted for energies, which are extrapolated from a Gaussian smearing of 0.2 eV. Each energy had a search for lower electronic states. rev-vdW-DF2's also tested for a magnet, and the other methods have spin only where it found one. In a bond or a structure the slab's atoms are marked (s) and the layer's (l), and z is from the slab's highest atom under the layer alone. Atoms count as bonded within 1.22 times the sum of their covalent radii plus 0.1 Å, and hollows of different stacking aren't told apart. Wavenumbers are with the slab held still, so by the reduced mass the stretch of a bond to one of its atoms is too low, by up to about half where that atom is much the lighter. The layer is held still too, so the stretch of a heavy atom's bond to one of its light atoms can be several times too low. The layer serves as the surface. Its atoms stay near their places in the lowest arrangement found in which all touch the slab, and none of the slab's moves by over about 1.8 Å. Each energy is taken against that layer alone. Whatever the equation names is added to the whole layer. Whether such a layer would form, or last at a process's temperature, isn't tested here. Each reactant and product is at its lowest found, in a cell of its own with the whole layer.", "the_layer_alone_in_rev-vdW-DF2": {"copies_by_their_bonds": {"Si to 5 Rh": 8}, "contacts_of_bonding_length_between_copies": {"Si–Si": 6}}, "search": "The learned potential PET-MAD began 32 scans, and refined the lowest. DFT tried 2 of its lowest paths, and a lower one may exist. Moves between sites are taken to be faster than the step.", "known_errors": ["Against 15 barriers of small molecules on Ru, Rh, Ir and NiAl, derived from measurements (three are those of functionals that match molecular beams, one of them RPBE), the mean absolute error was 0.41 eV (46% of the mean size) in rev-vdW-DF2, 0.50 (55%) in r²SCAN+rVV10, 0.35 (39%) in optB88-vdW and 0.16 (18%) in RPBE. On average rev-vdW-DF2 put the 7 from the gas 0.56 eV (77%) too low, the 5 splittings on the surface 0.29 eV (31%) too low and the 3 recombinations 0.28 eV (22%) too high. In rev-vdW-DF2, 29 differences between them of over 0.2 eV (0.87 on average) were 58% off, and 86% had the right sign. So rev-vdW-DF2 missed our pass mark (0.2 eV and 25%, with differences under 50% off and 85% right in sign). RPBE met it. Trends between faces are barely tested. No measured case had a halogen, a precursor or a large ligand, or was on Mo or a silicide.", "In all 26 whole reactions that were checked against tabulated enthalpies (of metal halides, carbonyls and RuO₄), all four methods put the way from the gaseous precursor to the film too far uphill, by a mean 1.6 to 1.9 eV a molecule (47% to 57% of the mean size). Their spread doesn't show this error, and how it's shared among the steps is unknown.", "That check is of clean faces. Among spectators only two values were checked, water's binding among O on Ru and CO's barrier to burning among O on Rh (with 0.44 of a layer, against the measured 0.5), and the mean absolute error was 0.18 eV (20% of the mean size) in rev-vdW-DF2, 0.33 (37%) in r²SCAN+rVV10, 0.18 (21%) in optB88-vdW and 0.27 (30%) in RPBE. These are too few for a pass.", "A lower arrangement may exist. A fragment that is no step's reactant has seldom had such a start.", "Of 161 random states and tops on covered faces, a search twice as long from another seed found one lower by over 0.1 eV for 29 (18%), by 1.12 eV at most, and only a higher one for 25. It found one for 1 of the 2 that had none.", "In 14 random cases with no spin in the narrower cells, VASP's r²SCAN+rVV10 gave the saddles' heights over their two ends within 0.008 eV of this program's on average (1.0% of their mean size), and 0.04 eV at worst."], "outcome": "The top is a saddle that was converged on DFT's forces, with a negative curvature along its mode. DFT relaxations from its two sides gave the structures before and after it. Those could stop at 0.05 eV/Å, so either may be a shelf and no true minimum. It's the highest point of a path of several stages, not all of which DFT followed.", "top_above_the_reactants_eV": {"covered": {"rev-vdW-DF2": 1.01, "r²SCAN+rVV10": 1.18, "optB88-vdW": 1.01, "RPBE": 1.36, "range": "0.35 eV, 31% of their mean size (0.17 eV without RPBE)"}, "clean": {"rev-vdW-DF2": 0.58, "r²SCAN+rVV10": 0.65, "optB88-vdW": 0.45, "RPBE": 0.35}}, "top_above_the_free_molecule_eV": {"covered": {"rev-vdW-DF2": -2.18, "r²SCAN+rVV10": -2.84, "optB88-vdW": -2.18, "RPBE": 1.16, "range": "4.00 eV, 191% of their mean size (0.66 eV without RPBE)", "signs": "differ, but only by RPBE's"}, "clean": {"rev-vdW-DF2": -2.93, "r²SCAN+rVV10": -3.6, "optB88-vdW": -3.0, "RPBE": 0.19}}, "rise_of_the_top_from_the_clean_face_eV": {"rev-vdW-DF2": 0.75, "r²SCAN+rVV10": 0.76, "optB88-vdW": 0.82, "RPBE": 0.97, "range": "0.22 eV, 27% of their mean size (0.07 eV without RPBE)", "signs": "agree"}, "rates": {"about": "By transition-state theory, at kT/h over the highest in free energy of the top and the two sides, with no tunnelling, diffusion or count of equivalent paths. Where two fragments meet, a constant is per site, and is to be multiplied by both coverages. The adsorbate's atoms vibrate harmonically on a rigid slab, with imaginary modes and those under 50 cm⁻¹ raised to that, which understates the entropy of what is loosely bound. They leave out the layer's own vibrations and the entropy of its arrangements. The products apart have no energy here, so no rise to them is counted.", "°C": [200, 300, 400], "forward": {"rev-vdW-DF2_zero_point_change_to_the_top_eV": -0.07, "rev-vdW-DF2_prefactor_over_the_top_at_300_°C_per_s": "3.7e+13", "log10_rate_constant_per_s": {"rev-vdW-DF2": [3.4, 5.3, 6.6], "r²SCAN+rVV10": [1.6, 3.8, 5.4], "optB88-vdW": [3.4, 5.3, 6.6], "RPBE": [-0.4, 2.2, 4.0], "range": [3.8, 3.1, 2.6], "range_without_RPBE": [1.8, 1.5, 1.2]}}, "from_the_gas": {"about": "Of an ideal gas that is trapped at every collision, and then either leaves or takes this step, on 15 sites a nm².", "collisions_per_site_and_s_at_10_Pa": [4600.0, 4200.0, 3800.0], "log10_chance_per_collision": {"rev-vdW-DF2": [0.0, 0.0, 0.0], "r²SCAN+rVV10": [0.0, 0.0, 0.0], "optB88-vdW": [0.0, 0.0, 0.0], "RPBE": [-18.5, -16.4, -14.9], "range": [18.5, 16.4, 14.9], "range_without_RPBE": [0.0, 0.0, 0.0]}}}, "in_rev-vdW-DF2": {"apart": {"Rh(acac)(cod)*": "Rh to 2 Si; C to 1 Rh (×3); O to 1 Si (×2)"}, "along_the_path": {"before": {"eV_against_the_top_on_the_structures_mesh": -0.76, "parting_Rh1–C26_Å": 2.2, "bonded": "Rh to 5 Rh and 2 Si; C to 1 Rh (×5); O to 1 Si; O to 1 Rh"}, "top": {"eV_against_the_top_on_the_structures_mesh": 0.0, "parting_Rh1–C26_Å": 2.84, "bonded": "Rh to 5 Rh and 2 Si; C to 1 Rh (×5); O to 1 Si; O to 1 Rh"}, "after": {"eV_against_the_top_on_the_structures_mesh": -0.15, "parting_Rh1–C26_Å": 3.36, "bonded": "Rh to 5 Rh and 2 Si; C to 1 Rh (×5); O to 1 Si; O to 1 Rh"}}, "at_the_top": {"bonds_to_the_slab_Å": {"Rh1–Si(l)": [2.36, 2.75], "Rh1–Rh(s)": [2.63, 2.64, 2.75, 2.75, 2.81], "C6–Rh(s)": [2.12], "O7–Si(l)": [1.7], "C8–Rh(s)": [2.21], "C10–Rh(s)": [2.38], "O15–Rh(s)": [2.12], "C16–Rh(s)": [2.18], "C18–Rh(s)": [2.24]}, "own_bonds_Å": {"C2–C6": 1.52, "C6–O7": 1.45, "C6–C8": 1.49, "C8–C10": 1.42, "C10–C11": 1.51, "Rh1–O15": 2.26, "C10–O15": 1.33, "C16–C18": 1.42, "C18–C20": 1.52, "C20–C23": 1.54, "C23–C26": 1.5, "C26–C28": 1.35, "C28–C30": 1.5, "C16–C33": 1.51, "C30–C33": 1.54}, "bader_charge_e": -1.3, "bader_charges_e": {"Rh1": 0.02, "C2": 0.01, "C6": 0.36, "O7": -1.29, "C8": -0.09, "C10": 0.59, "C11": 0.02, "O15": -1.07, "C16": -0.1, "C18": -0.09, "C20": 0.05, "C23": 0.03, "C26": -0.07, "C28": -0.04, "C30": 0.06, "C33": 0.04}, "work_function_eV": {"the_layer_alone": 5.2, "with_it": 4.25}, "wavenumbers_cm-1": "71i 54 62 80 96 98 114 121 132 138 144 158 161 176 212 229 236 239 250 265 268 286 303 321 357 392 406 437 448 468 507 536 589 626 656 660 715 730 744 761 804 823 833 854 861 877 923 947 953 976 990 995 997 1002 1010 1025 1043 1106 1129 1151 1172 1182 1202 1224 1250 1255 1291 1293 1316 1326 1338 1347 1350 1365 1377 1380 1388 1401 1405 1406 1414 1425 1433 1444 1452 1627 2749 2855 2880 2896 2898 2908 2909 2922 2939 2946 2949 2950 2959 2982 2996 3021 3026 3032 3059", "structure_Å": "Rh1 0.00 0.00 0.74; C2 3.31 -3.76 2.30; H3 3.11 -3.60 3.38; H4 2.83 -4.71 2.00; H5 4.40 -3.88 2.16; C6 2.78 -2.56 1.54; O7 1.36 -2.47 1.82; C8 3.60 -1.37 1.93; H9 4.39 -1.61 2.65; C10 3.22 -0.01 1.94; C11 3.78 0.94 2.97; H12 3.09 0.99 3.82; H13 3.86 1.96 2.55; H14 4.77 0.62 3.32; O15 2.14 0.46 1.32; C16 -3.61 1.10 2.15; H17 -4.62 1.18 1.72; C18 -3.16 -0.24 2.27; H19 -3.90 -0.96 1.89; C20 -2.37 -0.88 3.41; H21 -2.48 -1.97 3.28; H22 -2.94 -0.64 4.33; C23 -0.87 -0.63 3.65; H24 -0.65 -0.97 4.68; H25 -0.30 -1.33 3.02; C26 -0.29 0.74 3.46; H27 0.77 0.75 3.20; C28 -0.87 1.94 3.66; H29 -0.27 2.83 3.46; C30 -2.27 2.18 4.13; H31 -2.30 3.12 4.70; H32 -2.59 1.39 4.82; C33 -3.32 2.31 3.00; H34 -4.28 2.60 3.47; H35 -3.06 3.18 2.36; Rh(s) 0.42 -1.47 -1.56; Rh(s) -0.14 1.10 -1.66; Rh(s) 2.35 0.29 -0.78; Rh(s) -1.82 -1.91 -0.04; Rh(s) -2.52 0.63 0.31; Si(l) -0.58 2.25 0.33; Si(l) 0.39 -2.71 0.45; Rh(s) 2.89 -2.44 -0.58; Rh(s) 4.76 -0.59 0.22"}}, "notes": ["Rh(acac)(cod)* is bound differently on the clean face (Rh to 5 Rh; C to 1 Rh (×4); O to 1 Rh (×2); H to 1 Rh), so the two faces' values are of unlike states.", "Rh(acac)(cod)* is taken as it lands from the gas, with no full bond from its Rh to the slab. A form with one may be much lower, and may be the one in which it lands on another face."], "run_times": ["a search for a fragment's layers with the learned potential PET-MAD (162 atoms): 6,352 s on 16 vCPUs (Intel Xeon).", "anneals by molecular dynamics, and relaxations with a learned potential, and not DFT (128 atoms): 90 s on one shared H100.", "relaxations with a learned potential, and not DFT (128 atoms): 1 s on one shared H100.", "rev-vdW-DF2 relaxation of a slab in our DFT code, 4 runs (128 atoms): 144 to 336 s each on 16 vCPUs (AMD EPYC, Intel Xeon).", "rev-vdW-DF2 single point on a slab in our DFT code, with a search for lower electronic states, 4 runs (128 to 163 atoms): 108 to 1,726 s each on 16 vCPUs (AMD EPYC, Intel Xeon).", "a search for a fragment's poses with the learned potential PET-MAD (163 atoms): 2,866 s on 16 vCPUs (AMD EPYC).", "a search for a step's saddles with the learned potential PET-MAD (163 atoms): 5,125 s on 16 vCPUs (Intel Xeon).", "rev-vdW-DF2 search for a saddle and its ends in our DFT code, with the learned potential PET-MAD choosing the steps (163 atoms): 7,097 s on 16 vCPUs (Intel Xeon).", "r²SCAN+rVV10 single point on a slab in our DFT code, with a search for lower electronic states, 2 runs (128 to 163 atoms): 305 to 379 s each on 16 vCPUs (AMD EPYC).", "optB88-vdW single point on a slab in our DFT code, with a search for lower electronic states, 2 runs (128 to 163 atoms): 135 to 194 s each on 16 vCPUs (AMD EPYC, Intel Xeon).", "RPBE single point on a slab in our DFT code, with a search for lower electronic states, 2 runs (128 to 163 atoms): 109 to 199 s each on 16 vCPUs (AMD EPYC, Intel Xeon).", "rev-vdW-DF2 force constants of an adsorbate by finite differences in our DFT code, 6 runs (163 atoms): 1,966 to 7,522 s each on 16 vCPUs (AMD EPYC, Intel Xeon)."]}